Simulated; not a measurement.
{"formula": "Co2VAl", "space_group": "Fm-3m", "property": "Bader charges", "method": {"name": "r²SCAN, with Bader's analysis of the density", "program": "our DFT code", "known_error": "In our tests on over 100 crystals, our DFT code's and VASP's mean charges of an element differed by 0.01 e in the median, and by about 0.3 e at most, in perchlorates, where our DFT code's match a calculation with all the electrons."}, "notes": ["A Bader charge is not an oxidation state: in a salt it's usually smaller, and in an alloy it also counts how the atoms share the space.", "Our own script averages the atoms' charges, and gives any maximum of the density on a bond between two like atoms of a non-metal or metalloid to those atoms.", "Electrons between the atoms, as in an electride, count as an atom's unless the density has a maximum there.", "The remaining notes are on the crystal's structure and ground state.", "r²SCAN can give a metal moments that are too large, or that the real one lacks, and can choose the wrong order."], "values": {"mean_charges_e": {"Co": -1.45, "V": 1.03, "Al": 1.87}, "mean_basin_volumes_Å3": {"Co": 15.8, "V": 9.6, "Al": 5.5}}, "structure": {"cell": {"a": 5.72}, "sites": [["Co", "8c", 0.25, 0.25, 0.25], ["V", "4a", 0, 0, 0], ["Al", "4b", 0.5, 0.5, 0.5]], "relaxed_in": "r²SCAN", "starting_structure": "a calculated one from the Materials Project"}, "ground_state": {"method": "r²SCAN", "program": "our DFT code", "energy_above_hull_meV_per_atom": 0, "magnetic_order": "ferromagnetic"}, "run_times": {"this_property": ["Our DFT code, r²SCAN single point with Bader charges (4 atoms, 17×17×17 k-mesh, spin-polarised): 19 s on 4 vCPUs (AMD EPYC)."]}}